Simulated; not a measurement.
{"formula": "Ni8Ir", "space_group": "I4/mmm", "property": "magnetocrystalline anisotropy and orbital moments", "method": {"name": "r²SCAN with spin–orbit coupling, in the projected form, by second variation, summed by tetrahedra, without the spins' canting", "program": "dft", "known_error": "On 20 ferromagnetic metals in our tests, given their measured structures and orders, it had the measured easy direction for 16 and the anisotropy constant within a factor of two for 10, but another order can reverse its sign. r²SCAN has no unique form for spins that can tilt. On 60 random magnets with small cells, in the DFT code but with smearing, older PAW data and coarser k-meshes, the spin–orbit part in its multicollinear form, which we trust less, differed from the projected form's by a median of 21%, and had the other sign for 6."}, "notes": ["With so heavy an element, second variation can be a third off a self-consistent result.", "The anisotropy is for 0 K, and includes the dipolar energy. We haven't tested the orbital moments against measurements.", "An element's sites are numbered as they come in the structure.", "The remaining notes are on the crystal's structure and ground state.", "The magnetic orders were compared without spin–orbit coupling, which is strong on Ir, and can change which is lowest.", "r²SCAN can give a metal moments that are too large, or that the real one lacks, and can choose the wrong order."], "structure": {"cell": {"a": 7.481, "c": 3.551}, "sites": [["Ni", "8h", 0.3318, 0.3318, 0], ["Ni", "8i", 0.3359, 0, 0], ["Ir", "2a", 0, 0, 0]], "relaxed_in": "r²SCAN", "starting_structure": "a calculated one from the Alexandria database"}, "values": {"anisotropy_constant_MJ_per_m3": -2.51, "anisotropy_energy_meV_per_magnetic_atom": -0.17, "easy_plane_at_right_angles_to": "c", "direction_is_clear_of_the_k_point_error": true, "field_that_turns_it_out_of_the_plane_T": 7.6, "spin_magnetisation_T": 0.83, "orbital_moments_μB": {"spins along c": {"Ni1": 0.056, "Ni2": 0.045, "Ir": 0.16}, "spins along a": {"Ni1": 0.042, "Ni2": 0.056, "Ir": 0.168}}}, "ground_state": {"method": "r²SCAN", "program": "dft", "energy_above_hull_meV_per_atom": 10, "magnetic_order": "ferromagnetic"}, "notes_on_the_results": {"notes": ["Spin–orbit coupling is added to the collinear state by second variation. In r²SCAN the spin moments within atomic spheres are Ni1 0.83, Ni2 0.86, Ir 0.89 μB. The magnetic atoms are taken to be those of Ni1, Ni2 and Ir.", "The spins lie in the plane at right angles to c. Along c they cost 0.173 meV per magnetic atom more, so K = −2.51 MJ/m³, to within about 0.41 from the k-points and how they are summed.", "In meV per magnetic atom, the energy along a less that along c is made of −0.117 from spin–orbit coupling in second variation with smearing, −0.056 from removing the smearing and +0.000 from the dipolar fields between the atoms (without a sample's shape). Half the change in each element's spin–orbit energy is Ni +0.030, Ir −0.062. That splits what two elements cause together equally between them, and would add up to the first part if second order were exact. Here the shares add up to −0.031, which is far from it, so they are at best a rough guide to which element causes the anisotropy.", "Orbital moments are means over a site's atoms, projected on orthogonalised (Löwdin) atomic orbitals, in second variation, and positive where parallel to the atom's spin.", "As a magnet it has no easy axis, and so no magnetic hardness.", "The dipolar part is summed over the spin density of the run without spin–orbit coupling. It leaves out each atom's field on itself, taking an atom to be all the points that lie nearest to it.", "In its projected form, r²SCAN sees the spin density only along the direction that is being tested, so a tilt of the spins away from that direction has no exchange field. Symmetry lets the spins cant when they lie along some of these directions. The projected form leaves out the energy of that canting, which can exceed the whole anisotropy, and reverse its sign.", "By the DFT code's own check, second variation's spin–orbit part may be off even in sign, through terms of higher order in the coupling or too coarse a k-mesh.", "The finest k-mesh has 10,125 points. The directions' energies are summed on it by tetrahedra, which have no smearing but converge more slowly with the k-mesh. The density, the spin and orbital moments and the elements' shares have a Gaussian smearing of 0.1 eV. The PAW data and the cutoff, of 627 eV, are the defaults of the DFT code."]}, "run_times": {"this_property": ["r²SCAN single point (9 atoms, 375 k-points, spin-polarised): 31 s on 4 vCPUs (Intel Xeon).", "NumPy and SciPy, dipolar sum over the spin density: 6 s on 4 vCPUs (Intel Xeon).", "r²SCAN single point with force-theorem magnetic anisotropy, continued from the converged state, 2 runs (9 atoms, 375 k-points, spin-polarised): 4.3 min (3,000-point k-mesh for the non-self-consistent bands) and 9.1 min (10,125-point k-mesh for the non-self-consistent bands) on 4 vCPUs (Intel Xeon).", "Together these used 56 vCPU-minutes."]}}